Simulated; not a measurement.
{"series": "Ga on the Hf site of amorphous HfO₂ in a stack of amorphous HfO₂ on amorphous InGaZnO₄, by its depth at interface 1, amorphous InGaZnO₄ under amorphous HfO₂", "what_changes": "its depth, and with it the local bonds and strain, and the potential of any built-in field, which in a glass is an accident of this small cell", "about": "These values are gathered from the members' own records, and the series may have further members that aren't given here. A pair of members is compared in the methods that have both. The methods disagree on it if two put it in opposite orders, each by more than any stated margin, and it's otherwise too close to tell if one is within that margin. Signs are counted likewise. A percentage is null where the mean size is within the margin. Agreement between methods doesn't show that they're right.", "quantities": [{"quantity": "the level +1/0, in eV over the valence edge of amorphous InGaZnO₄", "methods_and_checks": ["Plane-wave PAW DFT, with waves that fade out about a cutoff of 510 eV and end at 561, the one k-point (¼, ¼, ¼) and 0.01 eV of Gaussian smearing. The meta-GGA r²SCAN and the screened hybrid HSE06 each relaxed all the atoms, at a fixed lattice. Each cell is a periodic stack of 200 to 350 atoms or so, and a charge's images are corrected for in a model of layered dielectrics. Each charge has the lowest form that a search found near that site with the charge kept at the defect. Where a level lies outside the stack's gap, one of its charges is only metastable, and may lie several eV over a form that gives its carrier to the bands. A layer's band edges are calculated apart, in the same functional on a k-mesh, and lined up by the potential at its inner atoms. They are the bulk material's, and lack a thin layer's confinement, though a monolayer's are those of the lone sheet. A crystal's have r²SCAN's shift from spin–orbit coupling, which nothing else has, and a glass's lie in the tails of its bands. Against 10 measured levels of dangling bonds at Si and SiC under SiO₂, HSE06 was 0.58 eV off on average (28% of the gap). That failed our check, as it did no better between like cases than predicting no change. On Si its +1/0 levels were on average 0.31 eV too low (28%), and its 0/−1 levels 0.13 eV too high (12%). On SiC those of a C adatom over a second-layer C, which may not be the measured centre, were 2.01 eV too high (62%). Against 46 measured levels of main-group defects in bulk crystals, placed in the middle of such stacks' channels, HSE06 gave a value for 43, and was 0.13 eV off on average (7% of the gap). That missed our marks, but beat predicting no change between like cases. Against 24 measured levels of transition metals placed likewise, HSE06 was 0.18 eV off on average (13% of the gap). That passed our check. Against 9 measured levels in insulators, which are less surely assigned, HSE06 gave a value for 7, and was 0.54 eV off on average (8% of the insulator's calculated gap), mostly too low. That missed our marks, but beat predicting no change between like cases. Against 36 measured valence offsets at insulators, HSE06 was 0.73 eV off on average (36% of their size), mostly too low. That missed our marks, but beat predicting no change between like cases. HSE06's isotropic hyperfine couplings were a median of 22% from 9 measured ones. That missed our marks, but beat predicting no change between like cases."], "members": [{"member": "0.4 Å into the amorphous HfO₂ from interface 1, amorphous InGaZnO₄ under amorphous HfO₂ (at Hf147, which was bonded to six O)", "note": "In HSE06 these two charges are never the lowest together. In HSE06 these atoms have left their sites in the clean stack, by up to 2.4 Å: in charge +1, O242. The energies and levels of such a charge include that rearrangement. In charge 0 the atoms ended in different forms in HSE06 and r²SCAN, so part of their difference is one of structure. In HSE06's charge +1 the stack's own anions have bonded to each other (O89–O242), which takes two holes. A level that makes such a bond may be the stack's own, and the search reaches it beside only some defects. A cell of twice the area moves HSE06's energy of charge 0 by +0.27 eV, so the values aren't converged to better than that.", "HSE06": 1.78, "HISS": 2.16, "TASK": 0.81, "r²SCAN": 0.68}, {"member": "1.5 Å into the amorphous HfO₂ from interface 1, amorphous InGaZnO₄ under amorphous HfO₂ (at Hf143, which was bonded to six O)", "note": "In HSE06 these two charges are never the lowest together. In HSE06's charge +1 the stack has rebonded well beyond the defect, and an atom over 5 Å away has moved by over 1 Å. Its energy and levels include that rearrangement. In HSE06's charge +1 the stack's own anions have bonded to each other (O182–O195), which takes two holes. A level that makes such a bond may be the stack's own, and the search reaches it beside only some defects. In a cell of twice the area, charge 0 relaxed to other bonds, which is part of its change there. In HSE06's charge +1 the atoms that have moved or rebonded reach nearly or right across the cell, so that form may need its own periodic images. A cell of twice the area gave no check of it.", "HSE06": 2.28, "HISS": 3.05, "TASK": 0.76, "r²SCAN": 1.06}, {"member": "2.0 Å into the amorphous HfO₂ from interface 1, amorphous InGaZnO₄ under amorphous HfO₂ (at Hf178, which was bonded to seven O)", "note": "In HSE06 these two charges are never the lowest together. In HSE06 these atoms have left their sites in the clean stack, by up to 2.1 Å: in charge 0 and −1, Zn57. The energies and levels of such a charge include that rearrangement. In charge 0 and −1 the atoms ended in different forms in HSE06 and r²SCAN, so part of their difference is one of structure. In HSE06's charge +1 the stack's own anions have bonded to each other (O97–O193), which takes two holes. A level that makes such a bond may be the stack's own, and the search reaches it beside only some defects. In HSE06's charge +1 the atoms that have moved or rebonded reach nearly or right across the cell, so that form may need its own periodic images. ", "HSE06": 2.14, "HISS": 2.76, "TASK": 0.77, "r²SCAN": 0.98}, {"member": "5.9 Å into the amorphous HfO₂ from interface 1, amorphous InGaZnO₄ under amorphous HfO₂ (at Hf177, which was bonded to seven O)", "note": "In HSE06 these two charges are never the lowest together. In HSE06's charge +1 the stack has rebonded well beyond the defect, and an atom over 5 Å away has moved by over 1 Å. Its energy and levels include that rearrangement. In HSE06's charge +1 the stack's own anions have bonded to each other (O232–O243), which takes two holes. A level that makes such a bond may be the stack's own, and the search reaches it beside only some defects. In HSE06's charge +1 and 0 the atoms that have moved or rebonded reach nearly or right across the cell, so that form may need its own periodic images. A cell of twice the area gave no check of it.", "HSE06": 2.34, "HISS": 2.92, "TASK": 1.06}], "agreement": {"margin": 0.05, "HISS against HSE06": {"on_each_member's_sign": {"agree": 4, "disagree": 0}, "on_each_pair's_order": {"agree": 5, "disagree": 1}, "mean_difference": 0.587, "mean_absolute_difference_as_percent_of_the_mean_size": 27.5, "mean_absolute_difference_in_changes_between_members_as_percent_of_their_mean_size": 66.5}, "TASK against HSE06": {"on_each_member's_sign": {"agree": 4, "disagree": 0}, "on_each_pair's_order": {"agree": 3, "disagree": 0, "too_close_to_tell": 3}, "mean_difference": -1.28, "mean_absolute_difference_as_percent_of_the_mean_size": 60.2, "mean_absolute_difference_in_changes_between_members_as_percent_of_their_mean_size": 95.6}, "r²SCAN against HSE06": {"on_each_member's_sign": {"agree": 3, "disagree": 0}, "on_each_pair's_order": {"agree": 3, "disagree": 0}, "mean_difference": -1.16, "mean_absolute_difference_as_percent_of_the_mean_size": 56.1, "mean_absolute_difference_in_changes_between_members_as_percent_of_their_mean_size": 24.0}}}, {"quantity": "the level +1/−1, in eV over the valence edge of amorphous InGaZnO₄", "methods_and_checks": ["Plane-wave PAW DFT, with waves that fade out about a cutoff of 510 eV and end at 561, the one k-point (¼, ¼, ¼) and 0.01 eV of Gaussian smearing. The meta-GGA r²SCAN and the screened hybrid HSE06 each relaxed all the atoms, at a fixed lattice. Each cell is a periodic stack of 200 to 350 atoms or so, and a charge's images are corrected for in a model of layered dielectrics. Each charge has the lowest form that a search found near that site with the charge kept at the defect. Where a level lies outside the stack's gap, one of its charges is only metastable, and may lie several eV over a form that gives its carrier to the bands. A layer's band edges are calculated apart, in the same functional on a k-mesh, and lined up by the potential at its inner atoms. They are the bulk material's, and lack a thin layer's confinement, though a monolayer's are those of the lone sheet. A crystal's have r²SCAN's shift from spin–orbit coupling, which nothing else has, and a glass's lie in the tails of its bands. Against 10 measured levels of dangling bonds at Si and SiC under SiO₂, HSE06 was 0.58 eV off on average (28% of the gap). That failed our check, as it did no better between like cases than predicting no change. On Si its +1/0 levels were on average 0.31 eV too low (28%), and its 0/−1 levels 0.13 eV too high (12%). On SiC those of a C adatom over a second-layer C, which may not be the measured centre, were 2.01 eV too high (62%). Against 46 measured levels of main-group defects in bulk crystals, placed in the middle of such stacks' channels, HSE06 gave a value for 43, and was 0.13 eV off on average (7% of the gap). That missed our marks, but beat predicting no change between like cases. Against 24 measured levels of transition metals placed likewise, HSE06 was 0.18 eV off on average (13% of the gap). That passed our check. Against 9 measured levels in insulators, which are less surely assigned, HSE06 gave a value for 7, and was 0.54 eV off on average (8% of the insulator's calculated gap), mostly too low. That missed our marks, but beat predicting no change between like cases. Against 36 measured valence offsets at insulators, HSE06 was 0.73 eV off on average (36% of their size), mostly too low. That missed our marks, but beat predicting no change between like cases. HSE06's isotropic hyperfine couplings were a median of 22% from 9 measured ones. That missed our marks, but beat predicting no change between like cases."], "members": [{"member": "0.4 Å into the amorphous HfO₂ from interface 1, amorphous InGaZnO₄ under amorphous HfO₂ (at Hf147, which was bonded to six O)", "note": "In HSE06 these atoms have left their sites in the clean stack, by up to 2.4 Å: in charge +1, O242. The energies and levels of such a charge include that rearrangement. In charge 0 the atoms ended in different forms in HSE06 and r²SCAN, so part of their difference is one of structure. In HSE06's charge +1 the stack's own anions have bonded to each other (O89–O242), which takes two holes. A level that makes such a bond may be the stack's own, and the search reaches it beside only some defects. A cell of twice the area moves HSE06's energy of charge 0 by +0.27 eV, so the values aren't converged to better than that.", "HSE06": 1.48, "HISS": 1.96, "TASK": 0.54, "r²SCAN": 0.56}, {"member": "1.5 Å into the amorphous HfO₂ from interface 1, amorphous InGaZnO₄ under amorphous HfO₂ (at Hf143, which was bonded to six O)", "note": "In HSE06's charge +1 the stack has rebonded well beyond the defect, and an atom over 5 Å away has moved by over 1 Å. Its energy and levels include that rearrangement. In HSE06's charge +1 the stack's own anions have bonded to each other (O182–O195), which takes two holes. A level that makes such a bond may be the stack's own, and the search reaches it beside only some defects. In a cell of twice the area, charge 0 relaxed to other bonds, which is part of its change there. In HSE06's charge +1 the atoms that have moved or rebonded reach nearly or right across the cell, so that form may need its own periodic images. A cell of twice the area gave no check of it.", "HSE06": 1.74, "HISS": 2.4, "TASK": 0.47, "r²SCAN": 0.75}, {"member": "2.0 Å into the amorphous HfO₂ from interface 1, amorphous InGaZnO₄ under amorphous HfO₂ (at Hf178, which was bonded to seven O)", "note": "In HSE06 these atoms have left their sites in the clean stack, by up to 2.1 Å: in charge 0 and −1, Zn57. The energies and levels of such a charge include that rearrangement. In charge 0 and −1 the atoms ended in different forms in HSE06 and r²SCAN, so part of their difference is one of structure. In HSE06's charge +1 the stack's own anions have bonded to each other (O97–O193), which takes two holes. A level that makes such a bond may be the stack's own, and the search reaches it beside only some defects. In HSE06's charge +1 the atoms that have moved or rebonded reach nearly or right across the cell, so that form may need its own periodic images. ", "HSE06": 1.75, "HISS": 2.28, "TASK": 0.67, "r²SCAN": 0.84}, {"member": "5.9 Å into the amorphous HfO₂ from interface 1, amorphous InGaZnO₄ under amorphous HfO₂ (at Hf177, which was bonded to seven O)", "note": "In HSE06's charge +1 the stack has rebonded well beyond the defect, and an atom over 5 Å away has moved by over 1 Å. Its energy and levels include that rearrangement. In HSE06's charge +1 the stack's own anions have bonded to each other (O232–O243), which takes two holes. A level that makes such a bond may be the stack's own, and the search reaches it beside only some defects. In HSE06's charge +1 and 0 the atoms that have moved or rebonded reach nearly or right across the cell, so that form may need its own periodic images. A cell of twice the area gave no check of it.", "HSE06": 1.82, "HISS": 2.4, "TASK": 0.7}], "agreement": {"margin": 0.05, "HISS against HSE06": {"on_each_member's_sign": {"agree": 4, "disagree": 0}, "on_each_pair's_order": {"agree": 4, "disagree": 0, "too_close_to_tell": 2}, "mean_difference": 0.562, "mean_absolute_difference_as_percent_of_the_mean_size": 33.1, "mean_absolute_difference_in_changes_between_members_as_percent_of_their_mean_size": 57.3}, "TASK against HSE06": {"on_each_member's_sign": {"agree": 4, "disagree": 0}, "on_each_pair's_order": {"agree": 3, "disagree": 1, "too_close_to_tell": 2}, "mean_difference": -1.1, "mean_absolute_difference_as_percent_of_the_mean_size": 64.9, "mean_absolute_difference_in_changes_between_members_as_percent_of_their_mean_size": 100.0}, "r²SCAN against HSE06": {"on_each_member's_sign": {"agree": 3, "disagree": 0}, "on_each_pair's_order": {"agree": 2, "disagree": 0, "too_close_to_tell": 1}, "mean_difference": -0.94, "mean_absolute_difference_as_percent_of_the_mean_size": 56.7, "mean_absolute_difference_in_changes_between_members_as_percent_of_their_mean_size": 29.6}}}, {"quantity": "the level 0/−1, in eV over the valence edge of amorphous InGaZnO₄", "methods_and_checks": ["Plane-wave PAW DFT, with waves that fade out about a cutoff of 510 eV and end at 561, the one k-point (¼, ¼, ¼) and 0.01 eV of Gaussian smearing. The meta-GGA r²SCAN and the screened hybrid HSE06 each relaxed all the atoms, at a fixed lattice. Each cell is a periodic stack of 200 to 350 atoms or so, and a charge's images are corrected for in a model of layered dielectrics. Each charge has the lowest form that a search found near that site with the charge kept at the defect. Where a level lies outside the stack's gap, one of its charges is only metastable, and may lie several eV over a form that gives its carrier to the bands. A layer's band edges are calculated apart, in the same functional on a k-mesh, and lined up by the potential at its inner atoms. They are the bulk material's, and lack a thin layer's confinement, though a monolayer's are those of the lone sheet. A crystal's have r²SCAN's shift from spin–orbit coupling, which nothing else has, and a glass's lie in the tails of its bands. Against 10 measured levels of dangling bonds at Si and SiC under SiO₂, HSE06 was 0.58 eV off on average (28% of the gap). That failed our check, as it did no better between like cases than predicting no change. On Si its +1/0 levels were on average 0.31 eV too low (28%), and its 0/−1 levels 0.13 eV too high (12%). On SiC those of a C adatom over a second-layer C, which may not be the measured centre, were 2.01 eV too high (62%). Against 46 measured levels of main-group defects in bulk crystals, placed in the middle of such stacks' channels, HSE06 gave a value for 43, and was 0.13 eV off on average (7% of the gap). That missed our marks, but beat predicting no change between like cases. Against 24 measured levels of transition metals placed likewise, HSE06 was 0.18 eV off on average (13% of the gap). That passed our check. Against 9 measured levels in insulators, which are less surely assigned, HSE06 gave a value for 7, and was 0.54 eV off on average (8% of the insulator's calculated gap), mostly too low. That missed our marks, but beat predicting no change between like cases. Against 36 measured valence offsets at insulators, HSE06 was 0.73 eV off on average (36% of their size), mostly too low. That missed our marks, but beat predicting no change between like cases. HSE06's isotropic hyperfine couplings were a median of 22% from 9 measured ones. That missed our marks, but beat predicting no change between like cases."], "members": [{"member": "0.4 Å into the amorphous HfO₂ from interface 1, amorphous InGaZnO₄ under amorphous HfO₂ (at Hf147, which was bonded to six O)", "note": "In HSE06 these two charges are never the lowest together. In HSE06 these atoms have left their sites in the clean stack, by up to 2.4 Å: in charge +1, O242. The energies and levels of such a charge include that rearrangement. In charge 0 the atoms ended in different forms in HSE06 and r²SCAN, so part of their difference is one of structure. In HSE06's charge +1 the stack's own anions have bonded to each other (O89–O242), which takes two holes. A level that makes such a bond may be the stack's own, and the search reaches it beside only some defects. A cell of twice the area moves HSE06's energy of charge 0 by +0.27 eV, so the values aren't converged to better than that.", "HSE06": 1.17, "HISS": 1.75, "TASK": 0.26, "r²SCAN": 0.44}, {"member": "1.5 Å into the amorphous HfO₂ from interface 1, amorphous InGaZnO₄ under amorphous HfO₂ (at Hf143, which was bonded to six O)", "note": "In HSE06 these two charges are never the lowest together. In HSE06's charge +1 the stack has rebonded well beyond the defect, and an atom over 5 Å away has moved by over 1 Å. Its energy and levels include that rearrangement. In HSE06's charge +1 the stack's own anions have bonded to each other (O182–O195), which takes two holes. A level that makes such a bond may be the stack's own, and the search reaches it beside only some defects. In a cell of twice the area, charge 0 relaxed to other bonds, which is part of its change there. In HSE06's charge +1 the atoms that have moved or rebonded reach nearly or right across the cell, so that form may need its own periodic images. A cell of twice the area gave no check of it.", "HSE06": 1.2, "HISS": 1.75, "TASK": 0.18, "r²SCAN": 0.45}, {"member": "2.0 Å into the amorphous HfO₂ from interface 1, amorphous InGaZnO₄ under amorphous HfO₂ (at Hf178, which was bonded to seven O)", "note": "In HSE06 these two charges are never the lowest together. In HSE06 these atoms have left their sites in the clean stack, by up to 2.1 Å: in charge 0 and −1, Zn57. The energies and levels of such a charge include that rearrangement. In charge 0 and −1 the atoms ended in different forms in HSE06 and r²SCAN, so part of their difference is one of structure. In HSE06's charge +1 the stack's own anions have bonded to each other (O97–O193), which takes two holes. A level that makes such a bond may be the stack's own, and the search reaches it beside only some defects. In HSE06's charge +1 the atoms that have moved or rebonded reach nearly or right across the cell, so that form may need its own periodic images. ", "HSE06": 1.36, "HISS": 1.79, "TASK": 0.58, "r²SCAN": 0.7}, {"member": "5.9 Å into the amorphous HfO₂ from interface 1, amorphous InGaZnO₄ under amorphous HfO₂ (at Hf177, which was bonded to seven O)", "note": "In HSE06 these two charges are never the lowest together. In HSE06's charge +1 the stack has rebonded well beyond the defect, and an atom over 5 Å away has moved by over 1 Å. Its energy and levels include that rearrangement. In HSE06's charge +1 the stack's own anions have bonded to each other (O232–O243), which takes two holes. A level that makes such a bond may be the stack's own, and the search reaches it beside only some defects. In HSE06's charge +1 and 0 the atoms that have moved or rebonded reach nearly or right across the cell, so that form may need its own periodic images. A cell of twice the area gave no check of it.", "HSE06": 1.29, "HISS": 1.88, "TASK": 0.34}], "agreement": {"margin": 0.05, "HISS against HSE06": {"on_each_member's_sign": {"agree": 4, "disagree": 0}, "on_each_pair's_order": {"agree": 2, "disagree": 1, "too_close_to_tell": 3}, "mean_difference": 0.537, "mean_absolute_difference_as_percent_of_the_mean_size": 42.8, "mean_absolute_difference_in_changes_between_members_as_percent_of_their_mean_size": 77.3}, "TASK against HSE06": {"on_each_member's_sign": {"agree": 4, "disagree": 0}, "on_each_pair's_order": {"agree": 5, "disagree": 0, "too_close_to_tell": 1}, "mean_difference": -0.915, "mean_absolute_difference_as_percent_of_the_mean_size": 72.9, "mean_absolute_difference_in_changes_between_members_as_percent_of_their_mean_size": 115.2}, "r²SCAN against HSE06": {"on_each_member's_sign": {"agree": 3, "disagree": 0}, "on_each_pair's_order": {"agree": 2, "disagree": 0, "too_close_to_tell": 1}, "mean_difference": -0.713, "mean_absolute_difference_as_percent_of_the_mean_size": 57.4, "mean_absolute_difference_in_changes_between_members_as_percent_of_their_mean_size": 47.4}}}, {"quantity": "the formation energy of charge +1, in eV, with atoms exchanged with their elements and the Fermi level at the valence edge of amorphous InGaZnO₄", "methods_and_checks": ["Plane-wave PAW DFT, with waves that fade out about a cutoff of 510 eV and end at 561, the one k-point (¼, ¼, ¼) and 0.01 eV of Gaussian smearing. The meta-GGA r²SCAN and the screened hybrid HSE06 each relaxed all the atoms, at a fixed lattice. Each cell is a periodic stack of 200 to 350 atoms or so, and a charge's images are corrected for in a model of layered dielectrics. Each charge has the lowest form that a search found near that site with the charge kept at the defect. Where a level lies outside the stack's gap, one of its charges is only metastable, and may lie several eV over a form that gives its carrier to the bands. A layer's band edges are calculated apart, in the same functional on a k-mesh, and lined up by the potential at its inner atoms. They are the bulk material's, and lack a thin layer's confinement, though a monolayer's are those of the lone sheet. A crystal's have r²SCAN's shift from spin–orbit coupling, which nothing else has, and a glass's lie in the tails of its bands. Against 10 measured levels of dangling bonds at Si and SiC under SiO₂, HSE06 was 0.58 eV off on average (28% of the gap). That failed our check, as it did no better between like cases than predicting no change. On Si its +1/0 levels were on average 0.31 eV too low (28%), and its 0/−1 levels 0.13 eV too high (12%). On SiC those of a C adatom over a second-layer C, which may not be the measured centre, were 2.01 eV too high (62%). Against 46 measured levels of main-group defects in bulk crystals, placed in the middle of such stacks' channels, HSE06 gave a value for 43, and was 0.13 eV off on average (7% of the gap). That missed our marks, but beat predicting no change between like cases. Against 24 measured levels of transition metals placed likewise, HSE06 was 0.18 eV off on average (13% of the gap). That passed our check. Against 9 measured levels in insulators, which are less surely assigned, HSE06 gave a value for 7, and was 0.54 eV off on average (8% of the insulator's calculated gap), mostly too low. That missed our marks, but beat predicting no change between like cases. Against 36 measured valence offsets at insulators, HSE06 was 0.73 eV off on average (36% of their size), mostly too low. That missed our marks, but beat predicting no change between like cases. HSE06's isotropic hyperfine couplings were a median of 22% from 9 measured ones. That missed our marks, but beat predicting no change between like cases."], "members": [{"member": "0.4 Å into the amorphous HfO₂ from interface 1, amorphous InGaZnO₄ under amorphous HfO₂ (at Hf147, which was bonded to six O)", "note": "In HSE06 these atoms have left their sites in the clean stack, by up to 2.4 Å: in charge +1, O242. The energies and levels of such a charge include that rearrangement. In charge 0 the atoms ended in different forms in HSE06 and r²SCAN, so part of their difference is one of structure. In HSE06's charge +1 the stack's own anions have bonded to each other (O89–O242), which takes two holes. A level that makes such a bond may be the stack's own, and the search reaches it beside only some defects. A cell of twice the area moves HSE06's energy of charge 0 by +0.27 eV, so the values aren't converged to better than that.", "HSE06": 4.49, "HISS": 4.25, "r²SCAN": 5.64}, {"member": "1.5 Å into the amorphous HfO₂ from interface 1, amorphous InGaZnO₄ under amorphous HfO₂ (at Hf143, which was bonded to six O)", "note": "In HSE06's charge +1 the stack has rebonded well beyond the defect, and an atom over 5 Å away has moved by over 1 Å. Its energy and levels include that rearrangement. In HSE06's charge +1 the stack's own anions have bonded to each other (O182–O195), which takes two holes. A level that makes such a bond may be the stack's own, and the search reaches it beside only some defects. In a cell of twice the area, charge 0 relaxed to other bonds, which is part of its change there. In HSE06's charge +1 the atoms that have moved or rebonded reach nearly or right across the cell, so that form may need its own periodic images. A cell of twice the area gave no check of it.", "HSE06": 5.03, "HISS": 4.65, "r²SCAN": 6.2}, {"member": "2.0 Å into the amorphous HfO₂ from interface 1, amorphous InGaZnO₄ under amorphous HfO₂ (at Hf178, which was bonded to seven O)", "note": "In HSE06 these atoms have left their sites in the clean stack, by up to 2.1 Å: in charge 0 and −1, Zn57. The energies and levels of such a charge include that rearrangement. In charge 0 and −1 the atoms ended in different forms in HSE06 and r²SCAN, so part of their difference is one of structure. In HSE06's charge +1 the stack's own anions have bonded to each other (O97–O193), which takes two holes. A level that makes such a bond may be the stack's own, and the search reaches it beside only some defects. In HSE06's charge +1 the atoms that have moved or rebonded reach nearly or right across the cell, so that form may need its own periodic images. ", "HSE06": 4.74, "HISS": 4.48, "r²SCAN": 5.83}, {"member": "5.9 Å into the amorphous HfO₂ from interface 1, amorphous InGaZnO₄ under amorphous HfO₂ (at Hf177, which was bonded to seven O)", "note": "In HSE06's charge +1 the stack has rebonded well beyond the defect, and an atom over 5 Å away has moved by over 1 Å. Its energy and levels include that rearrangement. In HSE06's charge +1 the stack's own anions have bonded to each other (O232–O243), which takes two holes. A level that makes such a bond may be the stack's own, and the search reaches it beside only some defects. In HSE06's charge +1 and 0 the atoms that have moved or rebonded reach nearly or right across the cell, so that form may need its own periodic images. A cell of twice the area gave no check of it.", "HSE06": 4.25, "HISS": 3.85}], "agreement": {"margin": 0.05, "all methods": {"on_each_member's_sign": {"agree": 4, "disagree": 0}, "on_each_pair's_order": {"agree": 6, "disagree": 0}}, "HISS against HSE06": {"on_each_member's_sign": {"agree": 4, "disagree": 0}, "on_each_pair's_order": {"agree": 6, "disagree": 0}, "mean_difference": -0.32, "mean_absolute_difference_as_percent_of_the_mean_size": 6.9, "mean_absolute_difference_in_changes_between_members_as_percent_of_their_mean_size": 23.2}, "r²SCAN against HSE06": {"on_each_member's_sign": {"agree": 3, "disagree": 0}, "on_each_pair's_order": {"agree": 3, "disagree": 0}, "mean_difference": 1.14, "mean_absolute_difference_as_percent_of_the_mean_size": 23.9, "mean_absolute_difference_in_changes_between_members_as_percent_of_their_mean_size": 14.8}}}, {"quantity": "the formation energy of charge 0, in eV, with atoms exchanged with their elements", "methods_and_checks": ["Plane-wave PAW DFT, with waves that fade out about a cutoff of 510 eV and end at 561, the one k-point (¼, ¼, ¼) and 0.01 eV of Gaussian smearing. The meta-GGA r²SCAN and the screened hybrid HSE06 each relaxed all the atoms, at a fixed lattice. Each cell is a periodic stack of 200 to 350 atoms or so, and a charge's images are corrected for in a model of layered dielectrics. Each charge has the lowest form that a search found near that site with the charge kept at the defect. Where a level lies outside the stack's gap, one of its charges is only metastable, and may lie several eV over a form that gives its carrier to the bands. A layer's band edges are calculated apart, in the same functional on a k-mesh, and lined up by the potential at its inner atoms. They are the bulk material's, and lack a thin layer's confinement, though a monolayer's are those of the lone sheet. A crystal's have r²SCAN's shift from spin–orbit coupling, which nothing else has, and a glass's lie in the tails of its bands. Against 10 measured levels of dangling bonds at Si and SiC under SiO₂, HSE06 was 0.58 eV off on average (28% of the gap). That failed our check, as it did no better between like cases than predicting no change. On Si its +1/0 levels were on average 0.31 eV too low (28%), and its 0/−1 levels 0.13 eV too high (12%). On SiC those of a C adatom over a second-layer C, which may not be the measured centre, were 2.01 eV too high (62%). Against 46 measured levels of main-group defects in bulk crystals, placed in the middle of such stacks' channels, HSE06 gave a value for 43, and was 0.13 eV off on average (7% of the gap). That missed our marks, but beat predicting no change between like cases. Against 24 measured levels of transition metals placed likewise, HSE06 was 0.18 eV off on average (13% of the gap). That passed our check. Against 9 measured levels in insulators, which are less surely assigned, HSE06 gave a value for 7, and was 0.54 eV off on average (8% of the insulator's calculated gap), mostly too low. That missed our marks, but beat predicting no change between like cases. Against 36 measured valence offsets at insulators, HSE06 was 0.73 eV off on average (36% of their size), mostly too low. That missed our marks, but beat predicting no change between like cases. HSE06's isotropic hyperfine couplings were a median of 22% from 9 measured ones. That missed our marks, but beat predicting no change between like cases."], "members": [{"member": "0.4 Å into the amorphous HfO₂ from interface 1, amorphous InGaZnO₄ under amorphous HfO₂ (at Hf147, which was bonded to six O)", "note": "In HSE06 these atoms have left their sites in the clean stack, by up to 2.4 Å: in charge +1, O242. The energies and levels of such a charge include that rearrangement. In charge 0 the atoms ended in different forms in HSE06 and r²SCAN, so part of their difference is one of structure. In HSE06's charge +1 the stack's own anions have bonded to each other (O89–O242), which takes two holes. A level that makes such a bond may be the stack's own, and the search reaches it beside only some defects. A cell of twice the area moves HSE06's energy of charge 0 by +0.27 eV, so the values aren't converged to better than that.", "HSE06": 6.27, "HISS": 6.41, "r²SCAN": 6.32}, {"member": "1.5 Å into the amorphous HfO₂ from interface 1, amorphous InGaZnO₄ under amorphous HfO₂ (at Hf143, which was bonded to six O)", "note": "In HSE06's charge +1 the stack has rebonded well beyond the defect, and an atom over 5 Å away has moved by over 1 Å. Its energy and levels include that rearrangement. In HSE06's charge +1 the stack's own anions have bonded to each other (O182–O195), which takes two holes. A level that makes such a bond may be the stack's own, and the search reaches it beside only some defects. In a cell of twice the area, charge 0 relaxed to other bonds, which is part of its change there. In HSE06's charge +1 the atoms that have moved or rebonded reach nearly or right across the cell, so that form may need its own periodic images. A cell of twice the area gave no check of it.", "HSE06": 7.31, "HISS": 7.69, "r²SCAN": 7.26}, {"member": "2.0 Å into the amorphous HfO₂ from interface 1, amorphous InGaZnO₄ under amorphous HfO₂ (at Hf178, which was bonded to seven O)", "note": "In HSE06 these atoms have left their sites in the clean stack, by up to 2.1 Å: in charge 0 and −1, Zn57. The energies and levels of such a charge include that rearrangement. In charge 0 and −1 the atoms ended in different forms in HSE06 and r²SCAN, so part of their difference is one of structure. In HSE06's charge +1 the stack's own anions have bonded to each other (O97–O193), which takes two holes. A level that makes such a bond may be the stack's own, and the search reaches it beside only some defects. In HSE06's charge +1 the atoms that have moved or rebonded reach nearly or right across the cell, so that form may need its own periodic images. ", "HSE06": 6.88, "HISS": 7.24, "r²SCAN": 6.81}, {"member": "5.9 Å into the amorphous HfO₂ from interface 1, amorphous InGaZnO₄ under amorphous HfO₂ (at Hf177, which was bonded to seven O)", "note": "In HSE06's charge +1 the stack has rebonded well beyond the defect, and an atom over 5 Å away has moved by over 1 Å. Its energy and levels include that rearrangement. In HSE06's charge +1 the stack's own anions have bonded to each other (O232–O243), which takes two holes. A level that makes such a bond may be the stack's own, and the search reaches it beside only some defects. In HSE06's charge +1 and 0 the atoms that have moved or rebonded reach nearly or right across the cell, so that form may need its own periodic images. A cell of twice the area gave no check of it.", "HSE06": 6.59, "HISS": 6.77}], "agreement": {"margin": 0.05, "all methods": {"on_each_member's_sign": {"agree": 4, "disagree": 0}, "on_each_pair's_order": {"agree": 6, "disagree": 0}}, "HISS against HSE06": {"on_each_member's_sign": {"agree": 4, "disagree": 0}, "on_each_pair's_order": {"agree": 6, "disagree": 0}, "mean_difference": 0.265, "mean_absolute_difference_as_percent_of_the_mean_size": 3.9, "mean_absolute_difference_in_changes_between_members_as_percent_of_their_mean_size": 26.4}, "r²SCAN against HSE06": {"on_each_member's_sign": {"agree": 3, "disagree": 0}, "on_each_pair's_order": {"agree": 3, "disagree": 0}, "mean_difference": -0.0233, "mean_absolute_difference_as_percent_of_the_mean_size": 0.8, "mean_absolute_difference_in_changes_between_members_as_percent_of_their_mean_size": 11.5}}}, {"quantity": "the formation energy of charge −1, in eV, with atoms exchanged with their elements and the Fermi level at the valence edge of amorphous InGaZnO₄", "methods_and_checks": ["Plane-wave PAW DFT, with waves that fade out about a cutoff of 510 eV and end at 561, the one k-point (¼, ¼, ¼) and 0.01 eV of Gaussian smearing. The meta-GGA r²SCAN and the screened hybrid HSE06 each relaxed all the atoms, at a fixed lattice. Each cell is a periodic stack of 200 to 350 atoms or so, and a charge's images are corrected for in a model of layered dielectrics. Each charge has the lowest form that a search found near that site with the charge kept at the defect. Where a level lies outside the stack's gap, one of its charges is only metastable, and may lie several eV over a form that gives its carrier to the bands. A layer's band edges are calculated apart, in the same functional on a k-mesh, and lined up by the potential at its inner atoms. They are the bulk material's, and lack a thin layer's confinement, though a monolayer's are those of the lone sheet. A crystal's have r²SCAN's shift from spin–orbit coupling, which nothing else has, and a glass's lie in the tails of its bands. Against 10 measured levels of dangling bonds at Si and SiC under SiO₂, HSE06 was 0.58 eV off on average (28% of the gap). That failed our check, as it did no better between like cases than predicting no change. On Si its +1/0 levels were on average 0.31 eV too low (28%), and its 0/−1 levels 0.13 eV too high (12%). On SiC those of a C adatom over a second-layer C, which may not be the measured centre, were 2.01 eV too high (62%). Against 46 measured levels of main-group defects in bulk crystals, placed in the middle of such stacks' channels, HSE06 gave a value for 43, and was 0.13 eV off on average (7% of the gap). That missed our marks, but beat predicting no change between like cases. Against 24 measured levels of transition metals placed likewise, HSE06 was 0.18 eV off on average (13% of the gap). That passed our check. Against 9 measured levels in insulators, which are less surely assigned, HSE06 gave a value for 7, and was 0.54 eV off on average (8% of the insulator's calculated gap), mostly too low. That missed our marks, but beat predicting no change between like cases. Against 36 measured valence offsets at insulators, HSE06 was 0.73 eV off on average (36% of their size), mostly too low. That missed our marks, but beat predicting no change between like cases. HSE06's isotropic hyperfine couplings were a median of 22% from 9 measured ones. That missed our marks, but beat predicting no change between like cases."], "members": [{"member": "0.4 Å into the amorphous HfO₂ from interface 1, amorphous InGaZnO₄ under amorphous HfO₂ (at Hf147, which was bonded to six O)", "note": "In HSE06 these atoms have left their sites in the clean stack, by up to 2.4 Å: in charge +1, O242. The energies and levels of such a charge include that rearrangement. In charge 0 the atoms ended in different forms in HSE06 and r²SCAN, so part of their difference is one of structure. In HSE06's charge +1 the stack's own anions have bonded to each other (O89–O242), which takes two holes. A level that makes such a bond may be the stack's own, and the search reaches it beside only some defects. A cell of twice the area moves HSE06's energy of charge 0 by +0.27 eV, so the values aren't converged to better than that.", "HSE06": 7.44, "HISS": 8.17, "r²SCAN": 6.77}, {"member": "1.5 Å into the amorphous HfO₂ from interface 1, amorphous InGaZnO₄ under amorphous HfO₂ (at Hf143, which was bonded to six O)", "note": "In HSE06's charge +1 the stack has rebonded well beyond the defect, and an atom over 5 Å away has moved by over 1 Å. Its energy and levels include that rearrangement. In HSE06's charge +1 the stack's own anions have bonded to each other (O182–O195), which takes two holes. A level that makes such a bond may be the stack's own, and the search reaches it beside only some defects. In a cell of twice the area, charge 0 relaxed to other bonds, which is part of its change there. In HSE06's charge +1 the atoms that have moved or rebonded reach nearly or right across the cell, so that form may need its own periodic images. A cell of twice the area gave no check of it.", "HSE06": 8.51, "HISS": 9.45, "r²SCAN": 7.71}, {"member": "2.0 Å into the amorphous HfO₂ from interface 1, amorphous InGaZnO₄ under amorphous HfO₂ (at Hf178, which was bonded to seven O)", "note": "In HSE06 these atoms have left their sites in the clean stack, by up to 2.1 Å: in charge 0 and −1, Zn57. The energies and levels of such a charge include that rearrangement. In charge 0 and −1 the atoms ended in different forms in HSE06 and r²SCAN, so part of their difference is one of structure. In HSE06's charge +1 the stack's own anions have bonded to each other (O97–O193), which takes two holes. A level that makes such a bond may be the stack's own, and the search reaches it beside only some defects. In HSE06's charge +1 the atoms that have moved or rebonded reach nearly or right across the cell, so that form may need its own periodic images. ", "HSE06": 8.25, "HISS": 9.03, "r²SCAN": 7.51}, {"member": "5.9 Å into the amorphous HfO₂ from interface 1, amorphous InGaZnO₄ under amorphous HfO₂ (at Hf177, which was bonded to seven O)", "note": "In HSE06's charge +1 the stack has rebonded well beyond the defect, and an atom over 5 Å away has moved by over 1 Å. Its energy and levels include that rearrangement. In HSE06's charge +1 the stack's own anions have bonded to each other (O232–O243), which takes two holes. A level that makes such a bond may be the stack's own, and the search reaches it beside only some defects. In HSE06's charge +1 and 0 the atoms that have moved or rebonded reach nearly or right across the cell, so that form may need its own periodic images. A cell of twice the area gave no check of it.", "HSE06": 7.88, "HISS": 8.65, "r²SCAN": 7.18}], "agreement": {"margin": 0.05, "all methods": {"on_each_member's_sign": {"agree": 4, "disagree": 0}, "on_each_pair's_order": {"agree": 6, "disagree": 0}}, "HISS against HSE06": {"on_each_member's_sign": {"agree": 4, "disagree": 0}, "on_each_pair's_order": {"agree": 6, "disagree": 0}, "mean_difference": 0.805, "mean_absolute_difference_as_percent_of_the_mean_size": 10.0, "mean_absolute_difference_in_changes_between_members_as_percent_of_their_mean_size": 17.9}, "r²SCAN against HSE06": {"on_each_member's_sign": {"agree": 4, "disagree": 0}, "on_each_pair's_order": {"agree": 6, "disagree": 0}, "mean_difference": -0.728, "mean_absolute_difference_as_percent_of_the_mean_size": 9.1, "mean_absolute_difference_in_changes_between_members_as_percent_of_their_mean_size": 12.0}}}]}